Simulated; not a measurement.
{"formula": "Tl3DySb2S6", "space_group": "C2/m", "property": "Mössbauer parameters", "of": {"nucleus": "121Sb"}, "method": {"name": "r²SCAN+rVV10", "program": "our DFT code", "known_error": "In our tests its isomer shifts missed 16 measured ones by 0.5 mm/s on average, and its quadrupole couplings missed 83 measured ones of various elements, three of them Sb's, by 10% in the median."}, "notes": ["The parameters are for atoms at rest. Velocities are for the γ ray of 37.13 keV. The coupling is eQVzz, for the ground level's tabulated quadrupole moment Q of −543 mb (Stone, IAEA, INDC(NDS)-0833, 2021).", "The isomer shift is against InSb, from the density at the nucleus by a straight line that is fitted to the measured shifts of 16 sites. In our tests that line put InSb itself at +0.47 mm/s, and not at zero. How well it ranks similar crystals hasn't been tested. Any hyperfine field from the 4f moments of Dy is left out.", "Spin–orbit coupling is left out, which can move the gradients at and beside Tl and Sb. In our tests it moved some heavy elements' by next to nothing, and Bi's in Bi₂Se₃ by over half.", "The remaining notes are on the crystal's structure and ground state.", "Dy is calculated as trivalent, with its 4f electrons held in the core, so their moment and levels are left out. Its PAW file is pslibrary's, regenerated with an added f projector that was set by agreement with VASP.", "Without spin–orbit coupling, a narrow gap in r²SCAN+rVV10 of a compound of Sb, Te, Hg or Tl can be too wide as well as too narrow.", "With spin–orbit coupling a gap in r²SCAN+rVV10 is usually too narrow, so it needn't be nearer the real one than the gap without.", "The ground state's values with spin–orbit coupling are our DFT code's without it, plus the changes that VASP finds in r²SCAN, since our DFT code can't add it with our PAW files that hold 4f electrons in the core."], "caution": "The crystal's structure or ground state is in some doubt; see the notes after the results.", "structure": {"cell": {"a": 6.932, "b": 12.007, "c": 7.722, "beta": 107.39}, "sites": [["Tl", "2a", 0, 0, 0], ["Tl", "4g", 0, 0.3342, 0], ["Dy", "2d", 0, 0.5, 0.5], ["Sb", "4h", 0, 0.1666, 0.5], ["S", "4i", 0.2351, 0, 0.7017], ["S", "8j", 0.2337, 0.3342, 0.7033]], "relaxed_in": "r²SCAN+rVV10", "starting_structure": "a calculated one from the Alexandria database"}, "values": {"sites": {"Sb": {"isomer_shift_mm_per_s": -8.53, "quadrupole_coupling_mm_per_s": 0.35, "Vzz_1e21_V_per_m2": -0.8, "asymmetry": 0.1, "Vzz_axis": "at 56° to its shortest bond (to S)"}}}, "ground_state": {"method": "r²SCAN+rVV10", "program": "our DFT code", "energy_above_hull_meV_per_atom": 26, "magnetic_order_without_4f_moments": "none"}, "notes_on_the_results": {"notes": ["By Löwdin's projections, Sb's valence shell holds 1.93 s and 2.24 p electrons, of which the p orbital along the axis of Vzz holds 0.75 electrons, and the two across it 0.75 each on average. These counts move charge from anions to cations, so they compare only between sites with like neighbours, and to about 0.03 electron. In our tests an imbalance of under 0.2 electron followed the gradient poorly. In a few test crystals an s electron was worth about −19 mm/s of shift, and a p electron +1.", "The remaining notes are on the crystal's structure and ground state.", "The ground state's band edges weren't searched for again with spin–orbit coupling, so its gap with that may be too wide."]}, "run_times": {"this_property": ["Our DFT code, r²SCAN+rVV10 single point with electric field gradients (12 atoms, 135 k-points): 17 s on 16 vCPUs (Intel Xeon).", "Our DFT code, r²SCAN+rVV10 single point (12 atoms, 135 k-points): 15 s on 16 vCPUs (Intel Xeon).", "Together these used 8.5 vCPU-minutes."]}}